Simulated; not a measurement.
{"formula": "As2TeSe2", "space_group": "R-3m", "property": "lattice thermal conductivity", "of": {"temperature_K": 300}, "method": {"name": "harmonic phonons by finite displacements in r²SCAN+rVV10", "program": "Our DFT code for the forces and phonopy 4.13 for the interpolation, with our own scripts for the force constants and sums", "known_error": "In our tests of r²SCAN, 11 of 136 crystals with a measured structure had an imaginary mode, and in 7 crystals whose lowest mode was at 20i to 73i cm⁻¹, VASP's lay within 9 cm⁻¹ of it."}, "notes": ["The values leave out spin–orbit coupling."], "caution": "Some of these results are doubtful; see the notes after them.", "structure": {"cell": {"a": 3.872, "c": 28.462}, "sites": [["As", "6c", 0, 0, 0.4009], ["Te", "3a", 0, 0, 0], ["Se", "6c", 0, 0, 0.2161]], "relaxed_in": "r²SCAN+rVV10", "starting_structure": "a calculated one from the Alexandria database"}, "values": {"conductivity_W_per_m_K": null}, "ground_state": {"method": "r²SCAN+rVV10", "program": "our DFT code", "energy_above_hull_meV_per_atom": 72, "magnetic_order": "none"}, "notes_on_the_results": {"notes": ["No conductivity was calculated, since the Boltzmann equation needs every phonon to be real.", "There are imaginary modes at 4 of the 4 wavevectors that were calculated. The lowest calculated mode is 87i cm⁻¹ at Γ. It has 64% of its kinetic energy on As and 29% on Se, and moves the atoms mostly perpendicular to c. As moves furthest. So the crystal would distort at 0 K, unless zero-point motion prevents it. Heat can make such a structure stable, which harmonic phonons can't show.", "The remaining notes are on the crystal's structure and ground state.", "Another structure of this formula, one built by analogy with a form of Sb₂TeSe₂, in space group R3m, lies 51 meV per atom below the crystal.", "In r²SCAN+rVV10, a gap as narrow as this crystal's is often half the real one, or less."]}, "run_times": {"this_property": ["Our DFT code, r²SCAN+rVV10 single point (5 atoms, 512 k-points): 11 s on 4 vCPUs (AMD EPYC).", "Our DFT code, r²SCAN+rVV10 single point, 21 runs: from 14 s (5 atoms, 512 k-points) to 31 s (10 atoms, 256 k-points) on 16 vCPUs (AMD EPYC), summing to 7.1 min.", "Our DFT code, r²SCAN DFPT permittivity and Born charges with their ground state (5 atoms, 432 k-points, 1,024-point k-mesh for the density and further k-points of its own for the field's response): 55 s on 16 vCPUs (AMD EPYC).", "phonopy, phonon spectrum and thermal properties from given force constants (5 atoms): 2 s on 4 vCPUs (AMD EPYC).", "phonopy, phonon density of states from given force constants (5 atoms): 2 s on 4 vCPUs (AMD EPYC).", "Together these used 2.1 vCPU-hours."]}}